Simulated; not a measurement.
{"title": "On amorphous AlF₃, one Al atom takes 1 Cl in exchange for the surface's halide", "sort": "ligand exchange", "process": "A model of a step in thermal atomic layer etching. Materials and reagents are varied systematically, so this pair needn't be a known or workable etch.", "surface": "amorphous AlF₃. The reacting atom is one of the top Al atoms, chosen for its low coordination. It starts with 5 F as neighbours, of which 1 F is terminal.", "notation": "Each energy is that of its equation's right side less the left, so it's negative where energy is released. What isn't in square brackets is a gas.", "series": [{"series": "On fluorides and fluorinated surfaces, a metal atom takes 1 Cl in exchange for the surface's halide", "what_changes": "the surface", "here": "amorphous AlF₃"}, {"series": "On surfaces of AlF₃, a metal atom takes 1 Cl in exchange for the surface's halide", "what_changes": "the face or the site", "here": "amorphous AlF₃"}, {"series": "On amorphous AlF₃, one Al atom takes 1 of an anionic ligand in exchange for the surface's halide", "what_changes": "the ligand", "here": "Cl"}, {"series": "On amorphous AlF₃, one Al atom takes one Cl after another", "what_changes": "their number", "here": 1}], "method": {"slab": "The slab is the lowest of 16 melts that were quenched within about 25 ps by the learned potential PET-MAD with D3(BJ). Both its sides were relaxed in r²SCAN+rVV10 before its lowest atoms were held. For this record DFT relaxed all but the 46 held atoms of the slab's 104 (Al₂₆F₇₈), in a periodic cell of 11.80 by 11.80 Å at 90° (1.39 nm²) that is 30 Å high.", "dft": "Plane-wave PAW DFT in our DFT code, with a cutoff of 570 eV (around which the plane waves fade out), the Γ point alone, Gaussian smearing of 0.02 eV and a dipole correction. Each gas is one molecule in a box, at the same cutoff. Structures were converged on r²SCAN+rVV10's own forces, to 0.03 eV/Å unless a doubt says otherwise, by our optimiser, in which a learned potential only chooses the next point. Each energy is then a single point with a search for lower electronic states, magnetic ones included. The values in HSE06-D3(BJ), rev-vdW-DF2, RPBE and ωB97M-V are such single points on r²SCAN+rVV10's structures, and not those methods' own minima or saddles. RPBE has no dispersion term, so can put a state that dispersion binds, as it does a large adsorbed molecule, far too high.", "search": "Each changed surface was searched with the potential PET-MAD-S 1.6, learned from r²SCAN without spin, with D3(BJ) added, in 144 to 576 relaxations from random starts, short hot dynamics, ligands placed anew and hops of anions. Only forms in which every ligand is whole and bonded to the reacting atom, and no other metal atom has moved by over 1.6 Å, were counted. Those counts include a deeper search, from new starts and with more moves of anions, for the surface without its Al atom and 3 F. The vacancy was also searched without the limit on moves, which gained 0.1 eV at most. Molecules' shapes and spins were searched with the learned potential OrbMol-v2. DFT relaxed the lowest one or few of each, and its own lowest is given. A lower form may exist."}, "known_errors": ["This sort missed our check against the temperatures at which chlorosilanes and TiCl₄ begin to etch fluoride powders, which tests only an order. Over 17 cases, the energy of an atom's whole removal from one flat face in r²SCAN+rVV10 put 28 of 38 like pairs (74%) in the measured order, where the mark was 75% and chance gives 50%. Those cases rest on seven slabs, and no other ligand or sort of surface was tested.", "A search with twice the effort and another seed led DFT to a form of one of the changed surfaces over 0.1 eV lower in 11 of 46 repeated cases (by up to 1.33 eV). Those repeats were made without any deeper search. On halides, slabs with 1.5 to 2.1 times the atoms changed 12 cases' energies by 0.076 eV on average (2.1% of their mean size), and by at most 0.22. VASP, on the same structures and where it found the same total moments, changed 26 cases' energies by 0.035 eV on average (1.3% of their mean size), and by at most 0.18. A finer k-mesh changed 24 cases' energies by 0.007 eV on average (0.2% of their mean size), and by at most 0.08.", "With two or more ligands on the atom, one search alone can miss a far lower form. ", "Molecules and crystals passed our check of the changes between like cases, against measured or tabulated enthalpies, which include the vibrations that these energies lack. r²SCAN+rVV10's mean errors, with their shares of the enthalpies' mean size, were 0.17 eV (5%) for 19 sublimations of halides, 0.10 eV (9%) for 13 gaseous dimers and adducts, 0.31 eV (33%) for 9 gas reactions that each exchange two to four F for Cl (half of it from InF₃ alone) and 0.33 eV (35%) for 4 reactions that form gaseous acetylacetonates. In the first two groups its values mostly lie above the enthalpies. On r²SCAN+rVV10's structures the four shares were 4, 8, 50 and 52% in HSE06-D3(BJ); 11, 10, 39 and 46% in rev-vdW-DF2; 43, 42, 41 and 53% in RPBE; 4, 5, 35 and 24% in ωB97M-V.", "Energies are electronic ones, extrapolated to no smearing, with no zero-point, thermal or entropy terms and no spin–orbit coupling. They hold for this slab and coverage, and the slab's size wasn't varied for this case.", "These are differences between minima. No barrier was calculated, nor any decomposition of the ligands, and each gas is the one written molecule, though some would condense or form larger ones."], "doubts": ["An amorphous surface has many unlike sites, and this is one site of one small model."], "values": [{"quantity": "energy to take up the last ligand from its acid", "definition": "[the starting surface] + HCl → [the surface with 1 Cl on its Al atom and 1 F fewer] + HF", "eV": {"r²SCAN+rVV10": 0.33, "HSE06-D3(BJ)": 0.23, "rev-vdW-DF2": 0.32, "RPBE": 0.33, "ωB97M-V": 0.3}, "agreement": "The 4 methods with dispersion agree on the sign, and span 0.10 eV, or 30% of r²SCAN+rVV10's value. RPBE, without dispersion, has the same sign as r²SCAN+rVV10."}, {"quantity": "energy for the atom to leave with its ligands", "definition": "[the surface with 1 Cl on its Al atom and 1 F fewer] → [the surface without its Al atom and 3 F] + AlF₂Cl", "eV": {"r²SCAN+rVV10": 4.28, "HSE06-D3(BJ)": 3.85, "rev-vdW-DF2": 3.6, "RPBE": 2.3, "ωB97M-V": 4.11}, "agreement": "The 4 methods with dispersion agree on the sign, and span 0.68 eV, or 16% of r²SCAN+rVV10's value. RPBE, without dispersion, has the same sign as r²SCAN+rVV10."}, {"quantity": "energy for the atom to leave as its plain halide", "definition": "[the starting surface] → [the surface without its Al atom and 3 F] + AlF₃", "eV": {"r²SCAN+rVV10": 4.39, "HSE06-D3(BJ)": 3.93, "rev-vdW-DF2": 3.69, "RPBE": 2.43, "ωB97M-V": 4.2}, "agreement": "The 4 methods with dispersion agree on the sign, and span 0.70 eV, or 16% of r²SCAN+rVV10's value. RPBE, without dispersion, has the same sign as r²SCAN+rVV10."}, {"quantity": "energy of the whole removal from this site", "definition": "[the starting surface] + HCl → [the surface without its Al atom and 3 F] + AlF₂Cl + HF", "eV": {"r²SCAN+rVV10": 4.6, "HSE06-D3(BJ)": 4.08, "rev-vdW-DF2": 3.92, "RPBE": 2.62, "ωB97M-V": 4.41}, "agreement": "The 4 methods with dispersion agree on the sign, and span 0.68 eV, or 15% of r²SCAN+rVV10's value. RPBE, without dispersion, has the same sign as r²SCAN+rVV10."}, {"quantity": "dimerisation energy of the product", "definition": "2 AlF₂Cl → (AlF₂Cl)₂", "eV": {"r²SCAN+rVV10": -2.2, "HSE06-D3(BJ)": -2.05, "rev-vdW-DF2": -1.88, "RPBE": -1.54, "ωB97M-V": -2.08}, "agreement": "The 4 methods with dispersion agree on the sign, and span 0.32 eV, or 15% of r²SCAN+rVV10's value. RPBE, without dispersion, has the same sign as r²SCAN+rVV10."}, {"quantity": "energy to take up the last ligand from another reagent", "definition": "[the starting surface] + SiCl₄ → [the surface with 1 Cl on its Al atom and 1 F fewer] + SiFCl₃", "eV": {"r²SCAN+rVV10": -0.22, "HSE06-D3(BJ)": -0.2, "rev-vdW-DF2": -0.16, "RPBE": -0.14, "ωB97M-V": -0.23}, "agreement": "The 4 methods with dispersion agree on the sign, and span 0.07 eV, or 32% of r²SCAN+rVV10's value. RPBE, without dispersion, has the same sign as r²SCAN+rVV10."}, {"quantity": "energy of the whole removal from this site by that reagent", "definition": "[the starting surface] + SiCl₄ → [the surface without its Al atom and 3 F] + AlF₂Cl + SiFCl₃", "eV": {"r²SCAN+rVV10": 4.06, "HSE06-D3(BJ)": 3.65, "rev-vdW-DF2": 3.44, "RPBE": 2.16, "ωB97M-V": 3.89}, "agreement": "The 4 methods with dispersion agree on the sign, and span 0.62 eV, or 15% of r²SCAN+rVV10's value. RPBE, without dispersion, has the same sign as r²SCAN+rVV10."}], "states": {"about": "All of these are r²SCAN+rVV10's, unless a key names another method. An atom's number is its place in the cell, and a bonded neighbour is any atom within about 1.3 times the sum of the covalent radii. A slab's gap and edges are those of the whole thin slab at its k-points, surface states and underside included, so they aren't the material's own. Where a molecule has no bound empty level, its LUMO is a state of its box. The dipole is the whole cell's, and is positive where its positive end is on top. Numbers differ from state to state. Positions are those of the reacting atom, its ligands and their bonded neighbours, or of the atoms around a vacancy, with the vacuum along +z.", "each": [{"state": "the starting surface", "formula": "Al₂₆F₇₈", "bonded_neighbours_Å": {"Al17": "F99 1.64, F79 1.80, F37 1.80, F102 1.83, F95 1.86"}, "bonds_that_tie_it_to_the_surface_Å": {"Al17": [1.8, 1.8, 1.83, 1.86]}, "bader_charges_e": {"Al17": 2.64}, "gap_eV": {"r²SCAN+rVV10": 6.56, "HSE06-D3(BJ)": 7.94}, "band_edges_from_the_vacuum_eV": {"r²SCAN+rVV10": {"highest_filled": -9.36, "lowest_empty": -2.8}, "HSE06-D3(BJ)": {"highest_filled": -10.57, "lowest_empty": -2.63}}, "dipole_e_Å": 0.62, "positions_Å": "Al17 8.90 16.93 15.01; F37 7.12 16.92 14.73; F79 10.69 17.07 14.83; F95 8.91 18.77 14.82; F99 8.87 16.38 16.55; F102 8.98 15.66 13.69"}, {"state": "the surface with 1 Cl on its Al atom and 1 F fewer", "formula": "Al₂₆ClF₇₇", "other_starts_relaxed_by_dft_lie_higher_by_eV": [0.18, 0.41], "bonded_neighbours_Å": {"Al17": "F79 1.80, F37 1.81, F101 1.84, F95 1.86, Cl104 2.08"}, "bonds_that_tie_it_to_the_surface_Å": {"Al17": [1.8, 1.81, 1.84, 1.86]}, "ligands'_bonds_to_metal_atoms_Å": ["Cl: Cl104–Al17 2.08"], "rise_from_its_starting_place_Å": 0.02, "bader_charges_e": {"Al17": 2.61, "Cl104": -0.81}, "gap_eV": {"r²SCAN+rVV10": 5.67, "HSE06-D3(BJ)": 6.55}, "band_edges_from_the_vacuum_eV": {"r²SCAN+rVV10": {"highest_filled": -8.45, "lowest_empty": -2.77}, "HSE06-D3(BJ)": {"highest_filled": -9.15, "lowest_empty": -2.6}}, "dipole_e_Å": 0.64, "positions_Å": "Al17 8.90 16.91 15.04; F37 7.12 16.92 14.72; F79 10.69 17.07 14.83; F95 8.91 18.76 14.82; F101 8.98 15.66 13.69; Cl104 8.86 16.20 16.99"}, {"state": "HCl", "formula": "HCl", "bonded_neighbours_Å": {"H1": "Cl2 1.28"}, "bader_charges_e": {"H1": 0.29, "Cl2": -0.29}}, {"state": "HF", "formula": "HF", "bonded_neighbours_Å": {"H1": "F2 0.92"}, "bader_charges_e": {"H1": 0.72, "F2": -0.72}}, {"state": "the surface without its Al atom and 3 F", "formula": "Al₂₅F₇₅", "other_starts_relaxed_by_dft_lie_higher_by_eV": [0.28, 0.29, 0.43, 0.45, 0.72], "bonded_neighbours_Å": {"F36": "Al21 1.72, Al14 1.96", "F92": "Al14 1.66", "Al10": "F100 1.73, F44 1.73, F66 1.75, F70 1.76, F59 1.83", "Al14": "F92 1.66, F35 1.85, F45 1.86, F66 1.86, F89 1.87, F36 1.96", "Al21": "F26 1.71, F36 1.72, F37 1.75, F42 1.80, F75 1.82", "Al23": "F76 1.71, F97 1.73, F59 1.74, F96 1.76, F34 1.80", "F96": "Al23 1.76, Al16 1.88", "Al16": "F30 1.63, F87 1.76, F88 1.80, F81 1.87, F96 1.88"}, "gap_eV": {"r²SCAN+rVV10": 6.15, "HSE06-D3(BJ)": 7.52}, "dipole_e_Å": 0.1, "positions_Å": "Al10 11.56 5.80 13.32; Al14 8.76 7.96 13.40; Al16 12.35 1.02 14.53; Al21 5.82 6.28 13.56; Al23 10.15 2.70 12.50; F36 7.53 6.43 13.46; F92 8.89 7.92 15.05; F96 10.89 2.07 13.97"}, {"state": "AlF₂Cl", "formula": "AlClF₂", "bonded_neighbours_Å": {"Al1": "F2 1.63, F3 1.63, Cl4 2.06"}, "bader_charges_e": {"Al1": 2.55, "F2": -0.87, "F3": -0.87, "Cl4": -0.81}, "homo_lumo_gap_eV": {"r²SCAN+rVV10": 6.95, "HSE06-D3(BJ)": 7.63}, "positions_Å": "Al1 8.05 7.89 8.24; F2 7.26 8.00 6.82; F3 8.28 6.42 8.90; Cl4 8.73 9.58 9.19"}, {"state": "AlF₃", "formula": "AlF₃", "bonded_neighbours_Å": {"Al1": "F4 1.63, F3 1.63, F2 1.63"}, "bader_charges_e": {"Al1": 2.6, "F4": -0.87}}, {"state": "(AlF₂Cl)₂", "formula": "Al₂Cl₂F₄", "bonded_neighbours_Å": {"Al1": "F2 1.63, F3 1.80, F7 1.80, Cl4 2.06", "Al5": "F6 1.63, F7 1.80, F3 1.80, Cl8 2.06"}, "bader_charges_e": {"Al1": 2.58, "Al5": 2.58, "F7": -0.9, "Cl8": -0.81}}, {"state": "SiCl₄", "formula": "SiCl₄", "bonded_neighbours_Å": {"Si1": "Cl3 2.02, Cl2 2.02, Cl5 2.02, Cl4 2.02"}, "bader_charges_e": {"Si1": 3.03, "Cl5": -0.76}}, {"state": "SiFCl₃", "formula": "SiCl₃F", "bonded_neighbours_Å": {"Si1": "F2 1.57, Cl3 2.01, Cl4 2.01, Cl5 2.01"}, "bader_charges_e": {"Si1": 3.14, "F2": -0.86, "Cl5": -0.76}}]}, "run_times": ["r²SCAN+rVV10 relaxation in our DFT code, with the learned potential PET-MAD choosing the steps, 15 runs (100 to 104 atoms): 39 to 113 s each on 16 vCPUs (AMD EPYC, Intel Xeon).", "r²SCAN+rVV10 single point in our DFT code, with a search for lower electronic states, 15 runs (100 to 104 atoms): 46 to 218 s each on 16 vCPUs (AMD EPYC, Intel Xeon).", "search for low forms with the learned potential PET-MAD and D3(BJ), 3 runs (100 to 104 atoms): 915 to 2,497 s each on 16 vCPUs (AMD EPYC).", "search for low forms with the learned potential PET-MAD and D3(BJ), 4 runs (100 to 104 atoms): 1,318 to 2,254 s each on 32 vCPUs (AMD EPYC).", "rev-vdW-DF2 single point in our DFT code, with a search for lower electronic states, 4 runs (100 to 104 atoms): 31 to 68 s each on 16 vCPUs (AMD EPYC).", "RPBE single point in our DFT code, with a search for lower electronic states, 4 runs (100 to 104 atoms): 21 to 107 s each on 16 vCPUs (AMD EPYC, Intel Xeon).", "HSE06-D3(BJ) single point in our DFT code, with a search for lower electronic states, 3 runs (100 to 104 atoms): 11 to 12 s each on one H200.", "ωB97M-V single point in our DFT code, with a search for lower electronic states, 3 runs (100 to 104 atoms): 23 to 33 s each on one H200.", "search for a molecule's low forms with the learned potential OrbMol-v2, 7 runs (2 to 7 atoms): 9 to 26 s each on 8 vCPUs (AMD EPYC).", "r²SCAN+rVV10 relaxation of a molecule in our DFT code, with the learned potential OrbMol-v2 choosing the steps, 7 runs (2 to 8 atoms): 12 to 20 s each on 16 vCPUs (AMD EPYC).", "r²SCAN+rVV10 single point of a molecule in our DFT code, with a search for lower electronic states, 7 runs (2 to 8 atoms): 29 to 42 s each on 8 vCPUs (AMD EPYC).", "rev-vdW-DF2 single point of a molecule in our DFT code, with a search for lower electronic states, 7 runs (2 to 8 atoms): 18 to 26 s each on 8 vCPUs (AMD EPYC).", "RPBE single point of a molecule in our DFT code, with a search for lower electronic states, 7 runs (2 to 8 atoms): 9 to 14 s each on 8 vCPUs (AMD EPYC).", "HSE06-D3(BJ) single point of a molecule in our DFT code, with a search for lower electronic states, 6 runs (2 to 5 atoms): 17 to 28 s each on 8 vCPUs (AMD EPYC).", "ωB97M-V single point of a molecule in our DFT code, with a search for lower electronic states, 6 runs (2 to 5 atoms): 59 to 99 s each on 8 vCPUs (AMD EPYC).", "HSE06-D3(BJ) single point in our DFT code, with a search for lower electronic states (100 atoms): 17 s on one H100.", "ωB97M-V single point in our DFT code, with a search for lower electronic states (100 atoms): 36 s on one H100.", "HSE06-D3(BJ) single point of a molecule in our DFT code, with a search for lower electronic states (8 atoms): 12 s on one H200.", "ωB97M-V single point of a molecule in our DFT code, with a search for lower electronic states (8 atoms): 16 s on one H200."]}